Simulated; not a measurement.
{"formula": "Mn2GaN", "space_group": "P6_3/mmc", "property": "orbital make-up of the electronic states", "method": {"name": "r²SCAN, with Löwdin's projections of the states", "program": "our DFT code", "known_error": "In our tests on 61 crystals, our DFT code and VASP agreed within 0.05 eV on a centre and 1 point on a share nine times in ten, but another choice of orbitals often changes a share by 10 to 60% of itself, and typically moves a centre by 0.1 eV, or by 0.3 for an early metal's d and 0.7 for a metal's p."}, "notes": ["Our DFT code projects the states on free atoms' orbitals, made orthogonal by Löwdin's method, and our own script averages over energy, so counts and shares are approximate.", "A shell's centre is the mean energy of the middle 80% of its filled states, over all its element's atoms, and its marks are the means around their 10% and 90% points. Its count includes its share of the bonds, so a formally empty shell has one too.", "What a shell has below the lowest energy that is counted, as in the 2s bands of N, O and F, is left out, so its count can be short.", "Energies are from the Fermi level, and states are counted down to −12 eV, or −17 for Ga 4s. A shell may have gaps between its marks, so its centre is a mean and needn't be a level. Weight in a distant band can pull a mark far out, and the centre too.", "Densities of states are of both spins, and are converged to about 5%, except beside narrow peaks and in dips. Those at the Fermi level are averaged over about 0.1 eV, so beside a steep edge they take in its tail.", "The rest of the states lies in shells that aren't named, such as most elements' outer s, or in no orbital, as between the atoms. Most metals' empty p shells aren't projected on, so their neighbours' counts and shares take in part of that weight.", "The remaining notes are on the crystal's structure and ground state.", "r²SCAN can give a metal moments that are too large, or that the real one lacks, and can choose the wrong order.", "r²SCAN's large moments on Mn made several metals' volumes over 5% too large in our tests."], "caution": "The crystal's structure or ground state is in some doubt; see the notes after the results.", "values": {"filled_shells": {"Mn 3d": {"electrons_per_atom": 5.5, "centre_eV": -3.23, "lower_mark_eV": -6.2, "upper_mark_eV": -1.0}, "Ga 4s": {"electrons_per_atom": 1.2, "centre_eV": -6.77, "lower_mark_eV": -10.2, "upper_mark_eV": -2.1}, "Ga 4p": {"electrons_per_atom": 2.4, "centre_eV": -3.9, "lower_mark_eV": -8.4, "upper_mark_eV": -0.9}, "N 2p": {"electrons_per_atom": 4.3, "centre_eV": -5.74, "lower_mark_eV": -7.6, "upper_mark_eV": -2.1}}, "states_at_the_fermi_level_per_eV_per_atom": 0.43, "mean_states_per_eV_per_atom_in_ranges_from_the_fermi_level": {"−1.5 to 0 eV": 0.41, "−0.3 to 0 eV": 0.52, "0 to 0.3 eV": 0.5, "0 to 1.5 eV": 0.48}, "shares_at_the_fermi_level_percent": {"Mn 3d": 63, "Ga 4p": 15, "N 2p": 11, "Ga 4s": 6, "the rest": 6}, "states_at_the_fermi_level_per_eV_per_atom_of_its_element": {"Mn 3d": 0.53, "Ga 4s": 0.095, "Ga 4p": 0.26, "N 2p": 0.18}}, "structure": {"cell": {"a": 2.925, "c": 12.942}, "sites": [["Mn", "4f", "1/3", "2/3", 0.5879], ["Ga", "2c", "1/3", "2/3", 0.25], ["N", "2a", 0, 0, 0]], "relaxed_in": "r²SCAN", "starting_structure": "a calculated one from the Open Quantum Materials Database"}, "ground_state": {"method": "r²SCAN", "program": "our DFT code", "energy_above_hull_meV_per_atom": 35, "magnetic_order": "antiferromagnetic"}, "notes_on_the_results": {"notes": ["Within 1.5 eV of the Fermi level the density of states, per eV and atom and averaged over about 0.1 eV, is highest (0.81) at the upper end of that range. Within 1.5 eV of the Fermi level it is lowest (0.25) at +0.65 eV.", "The remaining notes are on the crystal's structure and ground state.", "In its magnetic order, a distortion strains the crystal by up to 0.2% and shifts atoms by up to 0.05 Å, which is averaged out in the structure that is given."]}, "run_times": {"this_property": ["Our DFT code, r²SCAN single point with density of states (16 atoms, 252 k-points, 1,430-point k-mesh for the density of states, spin-polarised): 49 s on 16 vCPUs (AMD EPYC)."]}}